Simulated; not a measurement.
{"formula": "SbSiTe3", "space_group": "R-3", "property": "surface energy and band edges", "of": {"face": "(1 0 -1 4)", "termination": "Te, with Te at 1.36 Å, Sb at 1.47 Å and Si at 1.96 Å beneath it as cut"}, "method": {"name": "r²SCAN+rVV10 on a slab, with HSE06 for the band edges that are marked so", "program": "dft", "known_error": "In our tests on ten faces, ionisation energies were on average 0.4 eV off in HSE06 and 0.8 in r²SCAN, and up to 1.1 and 1.7 too low (MgO), and seven faces' affinities 0.3 and 0.4 eV off on average, and up to 0.9 and 1.2; the surface energy is untested."}, "notes": ["Layers, chains or molecules can stay where the learned potential left them, with forces under the limit, so the outer atoms' moves are unsure.", "The cut isn't flat, but goes round some atoms.", "The cut breaks 5.0 Sb–Te (3.10 Å) bonds per nm², for the two new faces together.", "The slab is bare and stoichiometric. A learned potential (PET-OMat) chose its cut and starting positions, from which r²SCAN+rVV10 relaxed it, with its middle held. A reconstruction may have been missed.", "The remaining notes are on the crystal's structure and ground state.", "Without spin–orbit coupling, a narrow gap in r²SCAN+rVV10 of a compound of Sb, Te, Hg or Tl can be too wide as well as too narrow.", "With spin–orbit coupling a gap in r²SCAN+rVV10 is usually too narrow, so it needn't be nearer the real one than the gap without."], "structure": {"cell": {"a": 7.204, "c": 21.642}, "sites": [["Sb", "6c", 0, 0, 0.1666], ["Si", "6c", 0, 0, 0.4468], ["Te", "18f", -0.0001, 0.3321, 0.5904]], "relaxed_in": "r²SCAN+rVV10", "starting_structure": "a calculated one from the Open Quantum Materials Database", "slab": {"atoms": 50, "thickness_A": 20.4, "surface_cell": {"a": 7.2, "b": 11.01, "gamma": 90.0}}}, "values": {"surface_energy_J_per_m2": 0.33, "ionisation_energy_eV": 4.83, "electron_affinity_eV": 4.11, "ionisation_energy_hse06_eV": 4.96, "electron_affinity_hse06_eV": 4.04, "gap_at_face_eV": 0.72, "tensile_surface_stress_averaged_over_directions_N_per_m": 0.3, "outer_atoms_move_out_from_slab_middle_A": {"Te": -0.03}}, "ground_state": {"method": "r²SCAN+rVV10", "program": "dft", "energy_above_hull_meV_per_atom": 0, "magnetic_order": "none"}, "notes_on_the_results": {"notes": ["The values leave out spin–orbit coupling, which takes the crystal's gap from 0.72 to 0.50 eV, and can move both band edges."]}, "run_times": {"this_property": ["The learned potential PET-OMat, first guess at the structure, which DFT may not use (10 atoms): 6 s on 4 vCPUs (AMD EPYC).", "The learned potential PET-OMat, screening and relaxations of candidate slabs, 3 runs (at most 128 atoms): from 1.7 min (1 face) to 3.5 min (14 faces) on 16 vCPUs (AMD EPYC), summing to 6.9 min.", "r²SCAN+rVV10 relaxation in a fixed cell, 2 runs (16 k-points, cell with vacuum): 3 s (20 atoms, 5 steps) and 4 s (30 atoms, 2 steps) on one H100 GPU.", "r²SCAN+rVV10 relaxation in a fixed cell, 4 runs (8 k-points, cell with vacuum): from 27 s (30 atoms, 7 steps) to 1.7 min (60 atoms, 6 steps) on 16 vCPUs (AMD EPYC), summing to 4.2 min.", "r²SCAN+rVV10 single point, 5 runs: from 12 s (20 atoms, 16 k-points, cell with vacuum) to 61 s (30 atoms, 16 k-points, cell with vacuum) on 4 vCPUs, summing to 2.1 min.", "r²SCAN+rVV10 single point, 7 runs: from 14 s (10 atoms, 104 k-points) to 60 s (60 atoms, 8 k-points, cell with vacuum) on 16 vCPUs (AMD EPYC), summing to 3.6 min.", "r²SCAN+rVV10 single point with band energies, 3 runs (cell with vacuum): from 16 s (30 atoms, 16 k-points, bands at 8 k-points) to 2.0 min (60 atoms, 8 k-points, bands at 17 k-points) on 16 vCPUs (AMD EPYC), summing to 3.6 min.", "r²SCAN+rVV10 single point with band energies (10 atoms, 4×4×4 k-mesh, bands at 1 k-point): 15 s on 4 vCPUs (Intel Xeon Platinum 8375C).", "HSE06 single point with band energies (10 atoms, 4×4×4 k-mesh, bands at 2 k-points): 47 s on 16 vCPUs (Intel Xeon).", "HSE06 single point, 2 runs (cell with vacuum): 3.8 min (20 atoms, 9 k-points) and 59 min (30 atoms, 6 k-points) on 16 vCPUs (AMD EPYC).", "HSE06 single point (40 atoms, 3 k-points, cell with vacuum): 15 min on 32 vCPUs (AMD EPYC).", "Together these used 30 vCPU-hours and 7 s of an H100.", "These runs were for 3 cuts of its faces together."]}}